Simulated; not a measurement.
{"formula": "Sr2PtO3", "space_group": "Immm", "property": "band gap under pressure", "method": {"name": "r²SCAN, from cells of slightly less and more volume with the shape and atoms relaxed, at 0 K", "program": "dft", "known_error": "In our tests of r²SCAN on nine mostly stiff crystals without moments, the gap's dE/d ln V was on average 1.0 eV from the measured one and its dE/dP 7 meV per GPa, though a soft crystal's error per GPa can be many times that."}, "notes": ["The slopes leave out spin–orbit coupling, which can change them."], "caution": "The crystal's structure or ground state is in some doubt; see the notes after the results.", "structure": {"cell": {"a": 3.579, "b": 4.001, "c": 12.78}, "sites": [["Sr", "4i", 0, 0, 0.3532], ["Pt", "2a", 0, 0, 0], ["O", "2d", 0.5, 0, 0.5], ["O", "4i", 0, 0, 0.1611]], "relaxed_in": "r²SCAN", "starting_structure": "a calculated one from the Alexandria database"}, "values": {"gap_slope_with_pressure_meV_per_GPa": 11.2, "gap_slope_with_log_volume_eV": -1.19, "least_direct_gap_slope_with_log_volume_eV": -2.2, "hydrostatic_bulk_modulus_GPa": 106}, "ground_state": {"method": "r²SCAN", "program": "dft", "energy_above_hull_meV_per_atom": 22, "band_gap_eV": 0.72, "band_gap_with_spin_orbit_eV": 0.65, "magnetic_order": "none"}, "notes_on_the_results": {"notes": ["With 2% less and more volume (steps of 0.02 in ln V), and the shape and atoms relaxed, the pressure changes by +2.21 and −2.04 GPa, which is a bulk modulus of 106 GPa. Each 1% of volume changes a by 0.58%, b by 0.20% and c by 0.22%.", "The r²SCAN gap changes by +21 meV when squeezed and by −27 meV when stretched, so dE/d ln V is −1.19 eV and dE/dP is 11.2 meV per GPa.", "The least direct gap changes by +44 meV when squeezed and by −44 meV when stretched, so its dE/d ln V is −2.20 eV and its dE/dP is 20.7 meV per GPa.", "The remaining notes are on the crystal's structure and ground state.", "In our tests on compounds of Rh, Ir, Pd, Pt or Au with oxygen or a halogen, so narrow a gap in r²SCAN was typically 45 to 65% narrower than HSE06's, which may itself be too wide."]}, "run_times": {"this_property": ["r²SCAN relaxation in a fixed cell, 6 runs (6 atoms, 405 k-points): from 9 s (1 step) to 14 s (4 steps) on 4 vCPUs (AMD EPYC), summing to 69 s.", "r²SCAN single point with band energies, 3 runs (6 atoms, bands at 63 k-points): from 8 s (240 k-points) to 9 s (243 k-points) on 4 vCPUs (AMD EPYC), summing to 26 s.", "Together these used 6.3 vCPU-minutes."]}}